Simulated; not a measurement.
{"formula": "NaGaUCl6", "space_group": "P-31c", "property": "Bader charges", "method": {"name": "r²SCAN+U (U = 1 eV on uranium), with Bader's analysis of the density", "program": "our DFT code", "known_error": "In our tests on over 100 crystals, our DFT code's and VASP's mean charges of an element differed by 0.01 e in the median, and by about 0.3 e at most, in perchlorates, where our DFT code's match a calculation with all the electrons."}, "notes": ["A Bader charge is not an oxidation state: in a salt it's usually smaller, and in an alloy it also counts how the atoms share the space.", "Our own script averages the atoms' charges, and gives any maximum of the density on a bond between two like atoms of a non-metal or metalloid to those atoms.", "The values leave out spin–orbit coupling.", "The remaining notes are on the crystal's structure and ground state.", "The ground state's moments on uranium are the spins alone, without the orbital moments that spin–orbit coupling brings. The real moments on uranium, and their order, may be quite different, or they may vanish.", "In our tests on UO₂, CeO₂ and CeF₃, the gap in r²SCAN+U was about 1 to 3 eV too narrow (against the measured gaps in Chen and Kaltsoyannis, J. Phys. Chem. C 126, 11426, 2022; Lukens et al., Chemical Science, 2023; and Itoh et al., Journal of Luminescence, 2009).", "With spin–orbit coupling a gap in r²SCAN+U is usually too narrow, so it needn't be nearer the real one than the gap without.", "r²SCAN+U can choose the wrong magnetic order, or give one to a crystal that really has none."], "caution": "The crystal's structure or ground state is in some doubt; see the notes after the results.", "values": {"mean_charges_e": {"Na": 0.89, "Ga": 0.81, "U": 2.44, "Cl": -0.69}, "mean_basin_volumes_Å3": {"Na": 9.3, "Ga": 25.0, "U": 19.1, "Cl": 35.4}}, "structure": {"cell": {"a": 7.027, "c": 12.74}, "sites": [["Na", "2c", "1/3", "2/3", 0.25], ["Ga", "2b", 0, 0, 0], ["U", "2d", "2/3", "1/3", 0.25], ["Cl", "12i", 0.0177, 0.3671, 0.6311]], "relaxed_in": "r²SCAN+U (U = 1 eV on uranium)", "starting_structure": "a calculated one from the Alexandria database"}, "ground_state": {"method": "r²SCAN+U", "program": "our DFT code", "energy_above_hull_meV_per_atom": 121, "magnetic_order": "ferromagnetic", "kind_of_order_is_decided_in_this_method": false}, "notes_on_the_results": {"notes": ["The basins leave out 2% of the cell, where the density is under 0.001 electrons per bohr³.", "The remaining notes are on the crystal's structure and ground state.", "The magnetic order is undecided, since the lowest states are too close to rank with confidence. The spins lie 7.0 Å or more apart and hardly couple, so they would be paramagnetic at all but the lowest temperatures.", "The gap depends on the order: in r²SCAN+U and on the same k-points, another state, with opposed spins and no net moment, has a gap that is 0.11 eV wider."]}, "run_times": {"this_property": ["Our DFT code, r²SCAN+U single point with Bader charges (18 atoms, 75 k-points, spin-polarised): 12 s on 16 vCPUs (AMD EPYC)."]}}